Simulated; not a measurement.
{"formula": "SrTiGeO5", "space_group": "P2_1/c", "property": "vacancy", "of": {"defect": "Sr vacancy", "charge": 0}, "method": {"name": "r²SCAN supercell, relaxed in a fixed cell", "program": "dft", "known_error": "In 25 pure metals the vacancy's energy was 0.3 eV from the measured one on average and up to 1.1 eV off, and five vacancies other than O's in compounds with a gap were 0.2 to 1.1 eV too low; no alloy or metallic compound was checked, and of magnetic compounds only two oxides, whose O vacancies were 0.3 and 0.9 eV too high."}, "notes": ["Only the neutral defect was calculated, though in a crystal with a gap a charged one may cost less.", "The remaining notes are on the crystal's structure and ground state.", "In a wide-gap oxide of Ti, V, Nb, Ta, Mo or W, the gap in r²SCAN is typically 0 to 15% below the measured edge of absorption, by our tests."], "values": {"formation_energy_with_its_atom_put_in_its_element_eV": null, "element_as": null, "change_of_net_moment_muB": null}, "structure": {"cell": {"a": 6.801, "b": 9.08, "c": 7.228, "beta": 113.48}, "sites": [["Sr", "4e", 0.2529, 0.0792, 0.2453], ["Ti", "4e", 0.2491, 0.7476, 0.988], ["Ge", "4e", 0.2489, 0.0635, 0.7482], ["O", "4e", 0.0546, 0.1842, 0.5843], ["O", "4e", 0.1499, 0.5457, 0.393], ["O", "4e", 0.2516, 0.6911, 0.7504], ["O", "4e", 0.3461, 0.5439, 0.1008], ["O", "4e", 0.4438, 0.1819, 0.9162]], "relaxed_in": "r²SCAN", "starting_structure": "a calculated one from the Materials Project"}, "ground_state": {"method": "r²SCAN", "program": "dft", "energy_above_hull_meV_per_atom": 0, "magnetic_order": "none"}, "notes_on_the_results": {"notes": ["Its energy isn't settled. It changes the moments of atoms over 5.0 Å away by up to 0.7 μB, so either its own holes or electrons have settled far from it, or the whole supercell has turned magnetic. In a supercell of 96 atoms that repeats every 11.3 Å, the calculation gave 10.33 eV for the vacancy, against fcc Sr (space group Fm-3m, ferromagnetic in r²SCAN, unlike the real metal; the moments lower that metal by about 8 meV per Sr atom). The cell's net moment changed by 2.00 μB. A lone vacancy's energy in this crystal may be very different, so nothing here counts as a value. A learned potential (PET-OMat) gave DFT its first guess. Four further starting structures for DFT had a new bond between two of the vacancy's anions. Those gave no clearly lower form."]}, "run_times": {"this_property": ["The learned potential PET-OMat, relaxations of a supercell with a vacancy (95 atoms, 1 defect position): 1.7 min on 16 vCPUs (AMD EPYC).", "r²SCAN relaxation in a fixed cell, 9 runs (8 k-points): from 76 s (96 atoms, 9 steps) to 7.2 min (95 atoms, spin-polarised, 14 steps) on 16 vCPUs (AMD EPYC), summing to 22 min.", "r²SCAN single point, 20 runs: from 25 s (32 atoms, 54 k-points) to 2.2 min (95 atoms, 18 k-points, spin-polarised) on 16 vCPUs (AMD EPYC), summing to 24 min.", "r²SCAN single point (32 atoms, 24 k-points): 21 s on 4 vCPUs (AMD EPYC).", "Together these used 13 vCPU-hours.", "Its runs, timed or not, include those on the perfect crystal, but not any shared ones behind its element's energy."]}}